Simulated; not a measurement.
{"formula": "Cd2SnSiP4", "space_group": "I-4", "property": "point defect", "of": {"defect": "As on Si's site"}, "method": {"name": "r²SCAN supercell at one k-point, searched from several starting structures in PBEsol, corrected for its size, and set against HSE06's band edges", "program": "VASP 6.6.1, with our DFT code for the band edges and the permittivity, and pydefect 0.10.1 for the correction", "known_error": "Twenty donors' levels were 0.15 eV from measured ones on average, but the seven deeper than 0.1 eV were 0.4 off and the worst 1.4; formation energies were 0.5 eV off for Schottky and Frenkel pairs, nearly all in halides, and a like calculation of neutral oxygen vacancies was 0.8 eV off."}, "notes": ["Charges from +1 to −1 were calculated, in a supercell of 48 atoms whose images lie 10.7 Å apart. There, at one mean-value k-point, away from Γ, VASP relaxed ten defect structures with PBEsol, and then, with r²SCAN, the best at each charge that the defect held. A relaxation stops, often at its first step in the second functional, once it is predicted to gain under 4 meV more in the first or 8 meV in the second, and that gain is counted. One that runs out of steps may have up to 50 meV left. The size correction (after Kumagai and Oba) uses a static permittivity of 12.7 to 13.0 by axis.", "Only the nearest neighbours are listed, so longer bonds may be left out.", "The remaining notes are on the crystal's structure and ground state.", "The gap in r²SCAN is typically 20 to 30% too narrow, by our tests."], "caution": "Some of these results are doubtful; see the notes after them.", "values": {"host_band_gap_eV": 1.95, "stable_charges": [1, 0, -1], "transition_levels": [{"charges": "+1/0", "above_valence_band_eV": 1.36, "below_conduction_band_eV": 0.59}, {"charges": "0/-1", "above_valence_band_eV": 1.71, "below_conduction_band_eV": 0.24}], "formation_energy_with_fermi_level_at_valence_band_top_eV": {"+1": 0.26, "0": 1.62, "-1": 3.33}, "formation_energy_with_fermi_level_in_mid_gap_eV": 1.23, "growth_for_these_energies": {"favours_the_defect": "most", "chemical_potentials_from_elements_at_0_K_eV": {"As": -0.09, "Si": -0.55}, "in_equilibrium_with": ["solid CdSiP₂ from the Materials Project", "solid CdSnP₂ from the Materials Project", "solid CdP₂ from the Materials Project", "solid CdP₄ from the Materials Project", "solid CdSnAs₂ from the Materials Project"]}, "unpaired_electrons": {"+1": 0, "0": 1, "-1": 0}, "capture_of_a_carrier": {"charge_before": 0, "captures": "hole", "zero_phonon_line_eV": 1.36, "relaxation_energy_eV": 0.22, "mean_phonon_energy_meV": 34, "huang_rhys_factor": 6.4, "classical_barrier_to_nonradiative_capture_eV": 1.51, "emission_peak_if_radiative_eV": 1.15, "emission_width_at_300_K_eV": 0.27}}, "structure": {"cell": {"a": 5.81, "c": 11.054}, "sites": [["Cd", "2a", 0, 0, 0], ["Cd", "2c", 0, 0.5, 0.25], ["Sn", "2b", 0, 0, 0.5], ["Si", "2d", 0, 0.5, 0.75], ["P", "8g", 0.2231, 0.2709, 0.6338]], "relaxed_in": "r²SCAN", "starting_structure": "a calculated one, made by putting other elements into a structure from the Materials Project or the Crystallography Open Database and relaxing it with the learned potential PET-OMat"}, "ground_state": {"method": "r²SCAN", "program": "our DFT code", "energy_above_hull_meV_per_atom": 4, "magnetic_order": "none"}, "notes_on_the_results": {"notes": ["Aligned by the mean electrostatic potential, HSE06's valence-band top lies 0.27 eV below r²SCAN's, and its conduction-band bottom 0.11 eV above r²SCAN's, whose gap is 1.57 eV with the supercell's settings. These values leave out spin–orbit coupling, which hardly changes the ground state's gap. Unless it is said below, a deep level stays put while those edges move, so its depth changes by that edge's shift.", "At a charge of +1, it has 4 P at 2.33 Å, where Si had 4 P at 2.26 Å. At a charge of 0, with one unpaired electron and 77% of the atoms' spin on four P and one As, it has 4 P at 2.40 Å, where Si had 4 P at 2.26 Å. At a charge of −1, it has 4 P at 2.44 to 2.47 Å, where Si had 4 P at 2.26 Å.", "These energies put the crystal 4 meV per atom above its competing phases of other formulas, which is within the functional's error, so it is taken as level with them, which narrows the chemical potentials' range or fixes them.", "At a charge of 0 the defect can capture a hole from the valence-band top, which frees 1.36 eV. The atoms then move, by 2.0 amu^½ Å in mass-weighted distance, and give 0.22 eV to phonons, so the emission peaks at 1.15 eV. Of that relaxation, 0.04 eV is the correction for the cell's size, mostly for the ions' polarisation beyond it. The motion and its forces are only those within the cell. By the forces that set off that motion, the phonons' mean energy is 34 meV, and so the Huang–Rhys factor is 6.4. That makes the band 0.20 eV wide at half its height in the cold, and 0.27 eV at 300 K. The two states' parabolas cross 1.5 eV up, which is the classical barrier to capture without light. Any error in HSE06's gap passes into these energies. Stiff modes rule the phonons' mean energy, so the Huang–Rhys factor is a lower bound. In our tests in GaN, this method's emission peaks were 0.15 to 0.9 eV too low.", "These further numbers aren't settled. At a charge of 0 the search for a trapped electron found one that is bound by 0.68 eV, but only 20% of it lies on its leading atom. The distortion that traps the electron costs 0.22 eV, so that its light would peak at 1.05 eV."]}, "run_times": {"this_property": ["Our DFT code, r²SCAN single point (8 atoms, 4×4×4 k-mesh): 9 s on 4 vCPUs (AMD EPYC).", "Our DFT code, HSE06 single point with band energies (8 atoms, 4×4×4 k-mesh, bands at 2 k-points): 47 s on 16 vCPUs (AMD EPYC).", "Our DFT code, r²SCAN single point with band energies (8 atoms, 5×5×5 k-mesh, bands at 4 k-points): 9 s on 4 vCPUs (AMD EPYC).", "Our DFT code, r²SCAN DFPT Γ-point phonons, permittivity and Born charges with their ground state (8 atoms, 75 k-points, 7×7×7 k-mesh for the density and further k-points of its own for the field's response): 45 s on 16 vCPUs (AMD EPYC).", "pydefect, finite-size charge corrections, 18 runs: 2 to 4 s each on 4 vCPUs (AMD EPYC), summing to 54 s.", "Its runs, timed or not, include those on the perfect crystal, and any on an element, but not those behind its hull of competing phases."]}}